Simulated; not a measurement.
{"formula": "Ca4TlPb3", "space_group": "P4/mmm", "property": "electric field gradients and quadrupole couplings", "method": {"name": "r²SCAN", "program": "dft", "known_error": "In our tests on 74 crystals, 83 quadrupole couplings of various elements lay typically 10% from the measured ones, and within 25% four times in five, though small ones can be far off."}, "notes": ["The gradients are for atoms at rest. Vzz is the tensor's principal value of largest size. A coupling is the size of eQVzz/h, for the isotope's tabulated quadrupole moment Q (Stone, IAEA, INDC(NDS)-0833, 2021). A site's number counts its element's sites in the structure's order.", "Spin–orbit coupling is left out, which can move the gradients at and beside Tl and Pb. In our tests it moved some heavy elements' by next to nothing, and Bi's in Bi₂Se₃ by over half.", "We haven't compared a gradient at Tl, Pb1 and Pb2 with measurement, so the known error doesn't cover it."], "caution": "Some of these results are doubtful; see the notes after them.", "values": {"sites": {"Ca1": {"Vzz_1e21_V_per_m2": 0.14, "asymmetry": 0.0, "Vzz_axis": "along c", "isotope": "43Ca", "quadrupole_coupling_size_MHz": 0.142, "highest_NQR_line_MHz": 0.03}, "Ca2": {"Vzz_1e21_V_per_m2": -0.37, "asymmetry": 0.0, "Vzz_axis": "along c", "isotope": "43Ca", "quadrupole_coupling_size_MHz": 0.368, "highest_NQR_line_MHz": 0.079}, "Tl": {"Vzz_1e21_V_per_m2": 13.2, "asymmetry": 0.0}, "Pb1": {"Vzz_1e21_V_per_m2": -29.8, "asymmetry": 0.0}, "Pb2": {"Vzz_1e21_V_per_m2": -19.7, "asymmetry": 0.0}}}, "structure": {"cell": {"a": 3.818, "c": 16.299}, "sites": [["Ca", "2g", 0, 0, 0.1188], ["Ca", "2g", 0, 0, 0.3698], ["Tl", "1c", 0.5, 0.5, 0], ["Pb", "1d", 0.5, 0.5, 0.5], ["Pb", "2h", 0.5, 0.5, 0.2406]], "relaxed_in": "r²SCAN", "starting_structure": "a calculated one from the Alexandria database"}, "ground_state": {"method": "r²SCAN", "program": "dft", "energy_above_hull_meV_per_atom": 16, "magnetic_order": "none"}, "notes_on_the_results": {"notes": ["At Ca1, a coarser mesh of k-points changes the gradient by 16%.", "At Ca2, a coarser mesh of k-points changes the gradient by 8%.", "At Tl, Pb1 and Pb2, a coarser mesh of k-points may change the gradient by up to a quarter, or by 0.04 × 10²¹ V/m² where it is small."]}, "run_times": {"this_property": ["r²SCAN single point with electric field gradients (8 atoms, 1,734 k-points): 16 s on 16 vCPUs (Intel Xeon).", "r²SCAN single point with electric field gradients (8 atoms, 864 k-points): 40 s on 4 vCPUs (Intel Xeon).", "Together these used 6.9 vCPU-minutes."]}}